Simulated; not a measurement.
{"formula": "ScFe6Ge4", "space_group": "R-3m", "property": "pair of antisites", "of": {"defect": "Fe and Ge on each other's sites", "charge": 0}, "method": {"name": "r²SCAN supercell, relaxed in a fixed cell", "program": "dft", "known_error": "It wasn't checked against measurement; in our tests larger cells changed it by up to 0.52 eV, and may change it by more where the two atoms aren't neighbours or leave their sites."}, "notes": ["Two nearby atoms of unlike elements, from among Fe, Ge and Sc, were exchanged in an antiferromagnetic supercell of 88 atoms that repeats every 10.2 Å, and all atoms were relaxed in the fixed cell.", "An element's sites are numbered in the order in which the structure lists them.", "The remaining notes are on the crystal's structure and ground state.", "r²SCAN can give a metal moments that are too large, or that the real one lacks, and can choose the wrong order."], "structure": {"cell": {"a": 5.095, "c": 19.977}, "sites": [["Sc", "3a", 0, 0, 0], ["Fe", "18h", 0.1623, 0.8377, 0.4368], ["Ge", "6c", 0, 0, 0.1306], ["Ge", "6c", 0, 0, 0.3329]], "relaxed_in": "r²SCAN", "starting_structure": "a calculated one from the Materials Cloud three-dimensional crystals database, as copied in the data set Massive Atomic Diversity"}, "values": {"energy_to_exchange_two_nearby_atoms_eV": 2.04}, "ground_state": {"method": "r²SCAN", "program": "dft", "energy_above_hull_meV_per_atom": 0, "magnetic_order": "antiferromagnetic"}, "notes_on_the_results": {"notes": ["The cheapest pair is Fe–Ge1 (2.49 Å), whose exchange takes 2.04 eV.", "The mean distance to the atoms that were nearest to each site goes from 2.55 to 2.66 Å with Ge on Fe's site (5 Fe and 4 Ge, which end at 2.37 to 3.03 Å) and from 2.57 to 2.57 Å with Fe on Ge1's site (1 Sc, 1 Ge and 8 Fe, which end at 2.37 to 2.80 Å). Those atoms are each site's nearest before the swap, and needn't be so afterwards. The distances that shorten by 0.4 Å or more, to under 3.6 Å, are 1 Fe–Ge from 3.28 to 2.86 Å and 1 Fe–Ge from 3.82 to 3.41 Å.", "The exchanged atoms' moments: Fe −2.7 μB, against −2.7 on its own site. Each is counted in a sphere whose size follows the atom's shortest bond, so part of a change can come from that. It has a net moment of 1.29 μB.", "A learned potential (PET-OMat) gave DFT its first guesses, and found no other low minimum by pushing the atoms around this pair, leaving aside any in which it goes back. Also relaxed: Fe–Ge1 (2.60 Å), 0.06 eV higher; Fe–Ge2 (2.52 Å), 0.11 eV higher; Fe–Ge2 (2.55 Å), 0.33 eV higher; Fe–Sc (3.28 Å), 0.63 eV higher. Part of that comparison is only on the relaxation's coarser k-points. Further pairs were relaxed only with that potential, which puts Ge2–Sc (2.94 Å) and Ge1–Sc (2.61 Å) higher, though it can misrank them."]}, "run_times": {"this_property": ["The learned potential PET-OMat, relaxations of a supercell with an antisite pair (88 atoms, 7 defect positions): 87 s on 16 vCPUs (AMD EPYC).", "r²SCAN relaxation in a fixed cell, 6 runs (88 atoms, 16 k-points, spin-polarised): from 1.9 min (5 steps) to 35 min (13 steps) on 16 vCPUs, summing to 57 min.", "r²SCAN single point, 8 runs (spin-polarised): from 76 s to 6.0 min (both of those: 88 atoms, 16 k-points) on 16 vCPUs, summing to 22 min.", "r²SCAN single point (22 atoms, 64 k-points, spin-polarised): 47 s on 4 vCPUs (Intel Xeon).", "r²SCAN single point, 3 runs (88 atoms, 196 k-points, spin-polarised): 6.2 to 12 min each on 32 vCPUs, summing to 28 min.", "Together these used 36 vCPU-hours.", "Its runs, timed or not, include those on the perfect crystal."]}}